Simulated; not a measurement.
{"formula": "Ba3Au4Zn7", "space_group": "C2/m", "property": "orbital make-up of the electronic states", "method": {"name": "r²SCAN, with Löwdin's projections of the states", "program": "our DFT code", "known_error": "In our tests on 61 crystals, our DFT code and VASP agreed within 0.05 eV on a centre and 1 point on a share nine times in ten, but another choice of orbitals often changes a share by 10 to 60% of itself, and typically moves a centre by 0.1 eV, or by 0.3 for an early metal's d and 0.7 for a metal's p."}, "notes": ["Our DFT code projects the states on free atoms' orbitals, made orthogonal by Löwdin's method, and our own script averages over energy, so counts and shares are approximate.", "A shell's centre is the mean energy of the middle 80% of its filled states, over all its element's atoms, and its marks are the means around their 10% and 90% points. Its count includes its share of the bonds, so a formally empty shell has one too.", "In our tests against measurement (in arXiv:1505.05245 and arXiv:2007.11150), r²SCAN put the d states of Zn and Cd 1.6 to 3.2 eV too high.", "Energies are from the Fermi level, and states are counted down to −12 eV, or −17 for Ba 5p and Zn 3d. A shell may have gaps between its marks, so its centre is a mean and needn't be a level. Weight in a distant band can pull a mark far out, and the centre too.", "Densities of states are of both spins, and are converged to about 5%, except beside narrow peaks and in dips. Those at the Fermi level are averaged over about 0.1 eV, so beside a steep edge they take in its tail.", "The empty d shell of Ba is projected on for the shares, and not for the counts.", "The d shell of Ba is wide enough to take in part of the neighbours' states, so its weight at the Fermi level can be too high.", "These states are calculated without spin–orbit coupling, which would split Au 5d and Ba 5p."], "caution": "Some of these results are doubtful; see the notes after them.", "values": {"filled_shells": {"Ba 5p": {"electrons_per_atom": 6.0, "centre_eV": -13.78, "lower_mark_eV": -14.0, "upper_mark_eV": -13.4}, "Au 5d": {"electrons_per_atom": 9.8, "centre_eV": -4.7, "lower_mark_eV": -5.8, "upper_mark_eV": -4.1}, "Zn 3d": {"electrons_per_atom": 10.0, "centre_eV": -7.49, "lower_mark_eV": -7.9, "upper_mark_eV": -7.0}}, "states_at_the_fermi_level_per_eV_per_atom": 0.4, "mean_states_per_eV_per_atom_in_ranges_from_the_fermi_level": {"−1.5 to 0 eV": 0.34, "−0.3 to 0 eV": 0.44, "0 to 0.3 eV": 0.36, "0 to 1.5 eV": 0.44}, "shares_at_the_fermi_level_percent": {"Ba 5d": 31, "Au 5d": 3, "Zn 3d": 1, "the rest": 65}, "states_at_the_fermi_level_per_eV_per_atom_of_its_element": {"Ba 5d": 0.58, "Au 5d": 0.047, "Zn 3d": 0.005}}, "structure": {"cell": {"a": 17.903, "b": 4.403, "c": 9.377, "beta": 119.21}, "sites": [["Ba", "2a", 0, 0, 0], ["Ba", "4i", 0.2832, 0, 0.2912], ["Au", "4i", 0.1111, 0, 0.8179], ["Au", "4i", 0.3676, 0, 0.7296], ["Zn", "2c", 0, 0, 0.5], ["Zn", "4i", 0.1056, 0, 0.3952], ["Zn", "4i", 0.3539, 0, 1.0073], ["Zn", "4i", 0.5017, 0, 0.6584]], "relaxed_in": "r²SCAN", "starting_structure": "a guess, made by putting other elements into a known structure and scaling its cell"}, "ground_state": {"method": "r²SCAN", "program": "our DFT code", "energy_above_hull_meV_per_atom": 63, "magnetic_order": "none"}, "notes_on_the_results": {"notes": ["Within 1.5 eV of the Fermi level the density of states, per eV and atom and averaged over about 0.1 eV, is highest (0.62) at the upper end of that range. Within 1.5 eV of the Fermi level it is lowest (0.24) at −1.25 eV.", "The rest of the states lies in shells that aren't named, such as most elements' outer s, or in no orbital, as between the atoms. At the Fermi level it is so large that the named shells are a poor description. Most metals' empty p shells aren't projected on, so their neighbours' counts and shares take in part of that weight.", "The remaining notes are on the crystal's structure and ground state.", "The crystal's relaxation moved far from the starting structure."]}, "run_times": {"this_property": ["Our DFT code, r²SCAN single point with density of states, 2 runs (14 atoms, 405 k-points, 2,048-point k-mesh for the density of states): 1.8 to 2.1 min each on 16 vCPUs (AMD EPYC).", "Of these, the runs added for the analysis of the shells (methods run: r²SCAN) used 28 vCPU-minutes.", "Of these, the runs added for the analysis of the Fermi level (methods run: r²SCAN) used 34 vCPU-minutes.", "A calculation may also rest on runs that weren't added for it."]}}